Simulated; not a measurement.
{"formula": "AcMn3Ga4O12", "space_group": "Im-3", "property": "refractive index and optical absorption", "method": {"name": "r²SCAN+U by independent particles, moved to HSE06's gap, without excitons, local fields, phonons or spin–orbit coupling", "program": "dft", "known_error": "We have no test on magnets, and in our tests on 54 other crystals with direct gaps over 1.2 eV, it missed the refractive index measured below the gap by 3% on average."}, "notes": ["In a magnet one shift for all transitions is crude, and those within an ion's own shell, which colour many such crystals, are missing.", "Spin–orbit coupling, which is left out, narrows the band gap by an estimated 0.08 eV, and may move the onsets by as much.", "The onsets share the error of HSE06's gap. In our tests on 44 magnetic insulators of 3d metals, HSE06 missed the measured gap, mostly an edge of absorption, by 0.7 eV on average, and was usually too wide.", "The remaining notes are on the crystal's structure and ground state.", "In our tests on oxides, the gap in r²SCAN with a U missed measured ones by 0.5 eV on average, and was about as often too wide as too narrow.", "r²SCAN+U can choose the wrong magnetic order, or give one to a crystal that really has none."], "values": {"refractive_index_at_long_wavelengths": 2.1, "electronic_permittivity": 4.41, "refractive_index_at_589_nm": 2.15, "abbe_number": 28, "onset_of_direct_absorption_at_1_per_μm_eV": 4.37, "onset_above_band_gap_eV": 0.05, "onset_of_direct_absorption_at_10_per_μm_eV": 4.63, "direct_absorption_at_589_nm_per_μm": 0, "efficiency_of_an_ideal_solar_cell_0.5_μm_thick_by_direct_absorption_percent": 0.0}, "structure": {"cell": {"a": 7.456}, "sites": [["Mn", "6b", 0, 0.5, 0.5], ["Ga", "8c", 0.25, 0.25, 0.25], ["Ac", "2a", 0, 0, 0], ["O", "24g", 0, 0.1781, 0.3119]], "relaxed_in": "r²SCAN+U (U = 1.7 eV on Mn)", "starting_structure": "a calculated one from the Alexandria database"}, "ground_state": {"method": "r²SCAN+U", "program": "dft", "energy_above_hull_meV_per_atom": 23, "magnetic_order": "antiferromagnetic"}, "notes_on_the_results": {"notes": ["Every transition is moved up by 1.41 eV, which makes the least direct gap 4.32 eV, as in HSE06. That is also its band gap.", "The transition across r²SCAN+U's least direct gap is forbidden or nearly so: its Kane energy 2|p|²/m is under 0.01 eV. The first transition at that point whose mean Kane energy is 1 eV or more lies 1.12 eV higher.", "Up to 11 eV, the mean ε₂, smoothed by 0.1 eV, has peaks of 3.2 at 5.2 eV, 5.4 at 6.5 eV and 2.7 at 8.7 eV."]}, "run_times": {"this_property": ["HSE06 single point with band energies (40 atoms, 3×3×3 k-mesh, bands at 2 k-points, spin-polarised): 74 s on 32 vCPUs (Intel Xeon).", "r²SCAN+U single point with independent-particle optics, 2 runs (40 atoms, 108 k-points, spin-polarised): 46 s (1 k-point for the optics, 111 empty bands) and 29 min (153 empty bands, k·p interpolation between the k-points) on 16 vCPUs (Intel Xeon).", "Together these used 8.6 vCPU-hours."]}}